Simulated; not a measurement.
{"formula": "LaPt2Si3", "space_group": "I4/mmm", "property": "electric field gradients and quadrupole couplings", "method": {"name": "r²SCAN", "program": "dft", "known_error": "These runs use's own PAW data, which differ from the ground state's."}, "notes": ["The gradients are for atoms at rest. Vzz is the tensor's principal value of largest size. A coupling is the size of eQVzz/h, for the isotope's tabulated quadrupole moment Q (Stone, IAEA, INDC(NDS)-0833, 2021). A site's number counts its element's sites in the structure's order.", "Spin–orbit coupling is left out, which can move the gradients at and beside Pt. In our tests it moved some heavy elements' by next to nothing, and Bi's in Bi₂Se₃ by over half."], "caution": "Some of these results are doubtful; see the notes after them.", "structure": {"cell": {"a": 4.204, "c": 24.948}, "sites": [["La", "4e", 0, 0, 0.1481], ["Pt", "4d", 0, 0.5, 0.25], ["Pt", "4e", 0, 0, 0.4053], ["Si", "4e", 0, 0, 0.3047], ["Si", "8g", 0, 0.5, 0.0468]], "relaxed_in": "r²SCAN", "starting_structure": "a calculated one from the Alexandria database"}, "values": {"sites": {"La": {"Vzz_1e21_V_per_m2": 1.44, "asymmetry": 0.0, "isotope": "139La", "quadrupole_coupling_size_MHz": 7.17, "highest_NQR_line_MHz": 1.54}, "Pt1": {"Vzz_1e21_V_per_m2": -13.9, "asymmetry": 0.0, "Vzz_axis": "along c"}, "Pt2": {"Vzz_1e21_V_per_m2": -7.77, "asymmetry": 0.0, "Vzz_axis": "along c (towards a neighbouring Si)"}, "Si1": {"Vzz_1e21_V_per_m2": -0.28, "asymmetry": 0.0}, "Si2": {"Vzz_1e21_V_per_m2": 5.72, "asymmetry": 0.62}}}, "ground_state": {"method": "r²SCAN", "program": "dft", "energy_above_hull_meV_per_atom": 95, "magnetic_order": "none"}, "notes_on_the_results": {"notes": ["By Löwdin's projections in the DFT code, Pt1's d orbitals hold 8.95 electrons, and dxy + dx²−y² − (dxz + dyz)/2 − dz² is 0.00, with z along the axis of Vzz; Pt2's d orbitals hold 8.91 electrons, and dxy + dx²−y² − (dxz + dyz)/2 − dz² is −0.12, with z along the axis of Vzz. These counts move charge from anions to cations, so they compare only between sites with like neighbours, and to about 0.03 electron. A positive imbalance makes Vzz more positive, but uneven p orbitals, which aren't counted, often outweigh it.", "The gradient at Pt1 and Pt2 is what is left of large parts that cancel.", "At La, Si1 and Si2, a coarser mesh of k-points may change the gradient by up to a quarter, or by 0.04 × 10²¹ V/m² where it is small.", "We haven't compared a gradient at Pt1 and Pt2 with measurement, so the known error doesn't cover it."]}, "run_times": {"this_property": ["r²SCAN single point with electric field gradients (12 atoms, 1,125 k-points): 91 s on 4 vCPUs (Intel Xeon).", "r²SCAN single point with electric field gradients on a coarser k-mesh as a check (12 atoms, 400 k-points): 38 s on 4 vCPUs (Intel Xeon).", "r²SCAN single point (12 atoms, 400 k-points): 32 s on 4 vCPUs (Intel Xeon).", "Together these used 11 vCPU-minutes."]}}